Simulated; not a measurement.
{"material": "amorphous Ti₀.₉Si₀.₁O₂ on 3C-SiC", "family": "amorphous insulators on silicon, germanium and other cubic channels", "design": {"channel": "3C-SiC", "host": "Ti", "guest": "Si", "share": 0.1, "nitrogen": 0}, "what": "one periodic stack of amorphous Ti₀.₉Si₀.₁O₂ and 3C-SiC(001), with two interfaces", "formula": "Ti25C60O76Si73", "method": "A stack is periodic, with two abrupt interfaces on 3C-SiC(001), and has no native oxide, interlayer, hydrogen or fixed charge. Both of the channel's faces end in Si. The insulator has just enough extra anions to take the electrons of the faces' cut bonds. The insulator was melted and quenched between the faces by the learned potential PET-MAD, with every mass set to 25 u, under restraints that keep the channel whole, its back bonds free of anions, the anions apart and the film unpolarised. Then r²SCAN relaxed it for up to about eight steps at one k-point, with the channel's inner planes held, and lined up the two sides by the potentials at their atoms. The insulator's edges are medians over 6 cells of the glass alone, which PET-MAD quenched and r²SCAN relaxed. They are from PBE0 with 1/ε∞ of exact exchange, in one snapshot of PET-MAD's zero-point and 300 K vibrations. The channel's edges are HSE06's at r²SCAN's lattice, with the valence edge raised as spin–orbit coupling raises r²SCAN's. The code is our DFT code, but for the channel's lattice and spin–orbit shift and the glass's ε∞, which are VASP's.", "check_against_measurements": {"summary": "This method failed its check, against internal photoemission from one group on 12 channels and photoemission from seven groups on silicon. Between channels, a change in the insulator's conduction edge over the channel's valence edge was 0.68 eV off (root mean square), where 0.5 was allowed and predicting no change gives 0.70. A change of insulator was 0.69 eV off for electrons, against 0.64, and 0.87 for holes, against 0.92. Without silica, both were about twice as far off as predicting no change. Against internal photoemission, the conduction edges of insulators other than silica lay 0.5 eV too low on silicon, on average, and 0.5 eV too high on germanium. Barriers for holes were 0.7 eV too high on average, and Al₂O₃'s and HfO₂'s on silicon 0.9 to 2.3 eV too high. Nine of the alloy channels weren't compared, SiGe among them. The channel's gap, which the barrier for electrons subtracts, is unchecked, as are the density, the permittivity and the bonds.", "properties": {}}, "caveats": ["The potential feels no long-range field, and it sets where the ions near the interface end up, and so the interface's dipole. Melting eight pairs again in r²SCAN moved their mean barriers by up to 0.7 eV, and the standard errors leave that out.", "A stack has a gap if r²SCAN gives it over 0.3 eV at its one k-point. The others are averaged in, and the mean is unsound if they are the majority.", "By our own rule, a cell is partly crystallised if its cations' strongest Bragg peak is over half a perfect crystal's. Glassy ones have 0.15 to 0.4 of it, and some lie between.", "The hybrid's gaps of these glasses can miss those of real films by about 2 eV either way. Silica's is 9.9 eV against a measured 8.9 (Afanas'ev and Stesmans, 2000)."], "this_stack": {"electron_barrier_ev": 0.734, "hole_barrier_ev": 2.046, "r2scan_gap_at_one_k_point_ev": 1.888}, "mean_of_all_stacks": {"electron_barrier_ev": 0.934, "hole_barrier_ev": 1.845, "percent_with_a_gap": 100.0}, "partly_crystallised": false, "strongest_bragg_peak_of_the_cations": 0.345, "mean_atom_of_the_channel_faces": {"bonds_to_insulator_anions": 2.0, "bonds_to_insulator_cations": 0.0, "bonds_along_the_face": 0.0, "share_with_under_four_bonds": 0.0}, "largest_force_left_ev_angstrom": 0.07, "quench_ps": 14.1, "structure_from_learned_potential": {"lattice_angstrom": [[8.708, 4.354, 0.0], [-4.354, 8.708, 0.0], [0.0, 0.0, 29.29]], "sites_fractional": [["Si", 0.9825, 0.9968, 0.4412], ["Si", 0.2702, 0.0776, 0.4484], ["Si", 0.1995, 0.4002, 0.4456], ["Si", 0.4919, 0.4991, 0.4441], ["Si", 0.4218, 0.8077, 0.446], ["Si", 0.7029, 0.9033, 0.4424], ["Si", 0.618, 0.2164, 0.4504], ["Si", 0.9082, 0.3042, 0.4432], ["Si", 0.7767, 0.5927, 0.4404], ["Si", 0.0694, 0.6969, 0.4505], ["C", 0.2502, 0.2431, 0.4122], ["C", 0.3476, 0.9478, 0.4088], ["C", 0.449, 0.6525, 0.4086], ["C", 0.5504, 0.3501, 0.409], ["C", 0.6477, 0.0584, 0.4103], ["C", 0.7449, 0.7501, 0.4062], ["C", 0.8467, 0.4487, 0.4064], ["C", 0.948, 0.1515, 0.4066], ["C", 0.0441, 0.8441, 0.4091], ["C", 0.1461, 0.5549, 0.4118], ["Si", 0.1007, 0.1988, 0.3714], ["Si", 0.1983, 0.8959, 0.3719], ["Si", 0.2973, 0.6031, 0.3728], ["Si", 0.4003, 0.296, 0.373], ["Si", 0.4981, 0.0038, 0.3724], ["Si", 0.5962, 0.6997, 0.3701], ["Si", 0.6972, 0.3982, 0.3704], ["Si", 0.7968, 0.1023, 0.371], ["Si", 0.8971, 0.7973, 0.3704], ["Si", 0.9989, 0.5016, 0.3715], ["C", 0.15, 0.05, 0.3345], ["C", 0.45, 0.15, 0.3345], ["C", 0.35, 0.45, 0.3345], ["C", 0.65, 0.55, 0.3345], ["C", 0.55, 0.85, 0.3345], ["C", 0.85, 0.95, 0.3345], ["C", 0.75, 0.25, 0.3345], ["C", 0.05, 0.35, 0.3345], ["C", 0.95, 0.65, 0.3345], ["C", 0.25, 0.75, 0.3345], ["Si", 0.0, 0.0, 0.2973], ["Si", 0.3, 0.1, 0.2973], ["Si", 0.2, 0.4, 0.2973], ["Si", 0.5, 0.5, 0.2973], ["Si", 0.4, 0.8, 0.2973], ["Si", 0.7, 0.9, 0.2973], ["Si", 0.6, 0.2, 0.2973], ["Si", 0.9, 0.3, 0.2973], ["Si", 0.8, 0.6, 0.2973], ["Si", 0.1, 0.7, 0.2973], ["C", 0.25, 0.25, 0.2601], ["C", 0.35, 0.95, 0.2601], ["C", 0.45, 0.65, 0.2601], ["C", 0.55, 0.35, 0.2601], ["C", 0.65, 0.05, 0.2601], ["C", 0.75, 0.75, 0.2601], ["C", 0.85, 0.45, 0.2601], ["C", 0.95, 0.15, 0.2601], ["C", 0.05, 0.85, 0.2601], ["C", 0.15, 0.55, 0.2601], ["Si", 0.1, 0.2, 0.223], ["Si", 0.2, 0.9, 0.223], ["Si", 0.3, 0.6, 0.223], ["Si", 0.4, 0.3, 0.223], ["Si", 0.5, 1.0, 0.223], ["Si", 0.6, 0.7, 0.223], ["Si", 0.7, 0.4, 0.223], ["Si", 0.8, 0.1, 0.223], ["Si", 0.9, 0.8, 0.223], ["Si", 1.0, 0.5, 0.223], ["C", 0.15, 0.05, 0.1858], ["C", 0.45, 0.15, 0.1858], ["C", 0.35, 0.45, 0.1858], ["C", 0.65, 0.55, 0.1858], ["C", 0.55, 0.85, 0.1858], ["C", 0.85, 0.95, 0.1858], ["C", 0.75, 0.25, 0.1858], ["C", 0.05, 0.35, 0.1858], ["C", 0.95, 0.65, 0.1858], ["C", 0.25, 0.75, 0.1858], ["Si", 0.0, 0.0, 0.1487], ["Si", 0.3, 0.1, 0.1487], ["Si", 0.2, 0.4, 0.1487], ["Si", 0.5, 0.5, 0.1487], ["Si", 0.4, 0.8, 0.1487], ["Si", 0.7, 0.9, 0.1487], ["Si", 0.6, 0.2, 0.1487], ["Si", 0.9, 0.3, 0.1487], ["Si", 0.8, 0.6, 0.1487], ["Si", 0.1, 0.7, 0.1487], ["C", 0.25, 0.25, 0.1115], ["C", 0.35, 0.95, 0.1115], ["C", 0.45, 0.65, 0.1115], ["C", 0.55, 0.35, 0.1115], ["C", 0.65, 0.05, 0.1115], ["C", 0.75, 0.75, 0.1115], ["C", 0.85, 0.45, 0.1115], ["C", 0.95, 0.15, 0.1115], ["C", 0.05, 0.85, 0.1115], ["C", 0.15, 0.55, 0.1115], ["Si", 0.0998, 0.2009, 0.076], ["Si", 0.1963, 0.8985, 0.0729], ["Si", 0.2965, 0.6024, 0.0736], ["Si", 0.4001, 0.3011, 0.0752], ["Si", 0.5032, 0.0028, 0.0726], ["Si", 0.601, 0.7035, 0.074], ["Si", 0.697, 0.3994, 0.0745], ["Si", 0.7957, 0.0996, 0.0732], ["Si", 0.9038, 0.7992, 0.0735], ["Si", 0.0014, 0.4999, 0.0752], ["C", 0.1491, 0.0548, 0.0391], ["C", 0.4486, 0.1547, 0.0367], ["C", 0.3497, 0.4509, 0.0387], ["C", 0.648, 0.551, 0.0386], ["C", 0.5564, 0.8549, 0.0331], ["C", 0.8533, 0.9503, 0.0367], ["C", 0.74, 0.25, 0.0345], ["C", 0.0488, 0.3491, 0.0394], ["C", 0.9531, 0.6449, 0.0365], ["C", 0.2423, 0.7489, 0.0328], ["Si", 0.9966, 0.0291, 0.0013], ["Si", 0.298, 0.0973, 0.0021], ["Si", 0.2035, 0.3865, 0.0036], ["Si", 0.494, 0.5152, 0.0023], ["Si", 0.3977, 0.8047, 0.9999], ["Si", 0.7228, 0.8791, 0.9952], ["Si", 0.5787, 0.2261, 0.9951], ["Si", 0.8961, 0.3079, 0.0029], ["Si", 0.8018, 0.5874, 0.003], ["Si", 0.0944, 0.6675, 0.9915], ["O", 0.6887, 0.4628, 0.8468], ["O", 0.7731, 0.9541, 0.9483], ["Ti", 0.924, 0.8572, 0.9203], ["O", 0.2247, 0.8754, 0.6536], ["Ti", 0.3869, 0.907, 0.6291], ["Si", 0.9125, 0.3158, 0.7433], ["O", 0.8951, 0.3988, 0.6963], ["Ti", 0.6189, 0.1778, 0.6258], ["O", 0.0173, 0.7027, 0.9431], ["O", 0.7732, 0.7954, 0.7053], ["O", 0.1806, 0.1404, 0.7216], ["Ti", 0.9445, 0.5152, 0.6496], ["O", 0.9826, 0.933, 0.6968], ["O", 0.5146, 0.926, 0.8731], ["O", 0.0547, 0.3673, 0.7672], ["O", 0.051, 0.353, 0.4703], ["O", 0.0558, 0.9354, 0.9625], ["O", 0.0229, 0.9863, 0.8807], ["O", 0.0089, 0.6655, 0.5988], ["O", 0.5179, 0.2215, 0.4938], ["Ti", 0.7957, 0.9963, 0.717], ["O", 0.5393, 0.3795, 0.9729], ["O", 0.8483, 0.4474, 0.9748], ["O", 0.7465, 0.3037, 0.6087], ["O", 0.3458, 0.4529, 0.4705], ["O", 0.8648, 0.8972, 0.6218], ["O", 0.0954, 0.905, 0.5733], ["O", 0.1324, 0.1151, 0.8055], ["O", 0.8318, 0.8134, 0.8674], ["Si", 0.4859, 0.9368, 0.7497], ["O", 0.8815, 0.622, 0.7741], ["O", 0.7642, 0.5757, 0.6326], ["Si", 0.1947, 0.3481, 0.601], ["O", 0.8997, 0.9136, 0.778], ["O", 0.9141, 0.6365, 0.4689], ["O", 0.5206, 0.4574, 0.7804], ["O", 0.79, 0.3491, 0.7804], ["O", 0.5469, 0.251, 0.8624], ["Ti", 0.078, 0.006, 0.7505], ["O", 0.2517, 0.2554, 0.6424], ["O", 0.535, 0.2967, 0.682], ["O", 0.0934, 0.7377, 0.505], ["O", 0.8529, 0.5033, 0.5431], ["O", 0.4874, 0.2628, 0.5886], ["O", 0.9083, 0.1489, 0.7395], ["O", 0.5486, 0.5366, 0.5654], ["O", 0.2296, 0.2714, 0.5522], ["O", 0.6384, 0.5473, 0.4696], ["O", 0.9487, 0.1736, 0.9748], ["O", 0.3487, 0.9535, 0.9744], ["Ti", 0.2496, 0.8799, 0.5367], ["O", 0.129, 0.8274, 0.7566], ["O", 0.6446, 0.7296, 0.8117], ["Ti", 0.212, 0.2775, 0.7741], ["O", 0.3467, 0.0114, 0.5764], ["O", 0.1164, 0.038, 0.4708], ["Ti", 0.1006, 0.1374, 0.8678], ["O", 0.4055, 0.8499, 0.7894], ["Ti", 0.4923, 0.447, 0.7125], ["Ti", 0.9348, 0.6721, 0.5405], ["O", 0.7539, 0.7217, 0.9739], ["Ti", 0.0444, 0.8364, 0.6291], ["O", 0.1614, 0.5195, 0.9735], ["Ti", 0.7633, 0.9121, 0.8208], ["Ti", 0.7732, 0.2769, 0.8426], ["O", 0.5667, 0.7887, 0.6216], ["O", 0.2497, 0.2433, 0.976], ["Ti", 0.9661, 0.7491, 0.7363], ["O", 0.4916, 0.8334, 0.7049], ["O", 0.2762, 0.4937, 0.5978], ["Ti", 0.6232, 0.7102, 0.6826], ["O", 0.4619, 0.5752, 0.6648], ["O", 0.021, 0.6574, 0.6835], ["O", 0.4474, 0.6575, 0.9741], ["O", 0.4172, 0.0835, 0.7421], ["O", 0.6497, 0.5661, 0.7239], ["O", 0.7716, 0.2576, 0.4716], ["O", 0.3415, 0.0417, 0.4972], ["Ti", 0.4701, 0.4241, 0.8384], ["O", 0.3248, 0.3607, 0.7281], ["Ti", 0.4183, 0.6033, 0.6017], ["Ti", 0.4802, 0.7702, 0.8391], ["O", 0.7834, 0.7776, 0.5414], ["Ti", 0.715, 0.8769, 0.5893], ["Ti", 0.7145, 0.5518, 0.79], ["O", 0.9442, 0.2669, 0.8647], ["Ti", 0.7154, 0.4674, 0.5825], ["O", 0.3197, 0.773, 0.4863], ["O", 0.563, 0.1318, 0.9497], ["O", 0.2884, 0.1278, 0.8895], ["O", 0.3374, 0.7615, 0.5783], ["O", 0.6446, 0.043, 0.5802], ["O", 0.426, 0.599, 0.8588], ["Ti", 0.3507, 0.1892, 0.6903], ["O", 0.7133, 0.0796, 0.6732], ["O", 0.0385, 0.3927, 0.6138], ["O", 0.3006, 0.3493, 0.8231], ["O", 0.4521, 0.0663, 0.6529], ["Ti", 0.3949, 0.1809, 0.5444], ["O", 0.6477, 0.9663, 0.7629], ["Ti", 0.4715, 0.1029, 0.894], ["O", 0.8444, 0.9498, 0.4695], ["O", 0.752, 0.0908, 0.8377], ["O", 0.5673, 0.8558, 0.4706]]}, "structure_after_r2scan": {"lattice_angstrom": [[8.708, 4.354, 0.0], [-4.354, 8.708, 0.0], [0.0, 0.0, 29.29]], "sites_fractional": [["Si", 0.9867, 0.9973, 0.4412], ["Si", 0.2735, 0.077, 0.4506], ["Si", 0.2029, 0.3992, 0.4452], ["Si", 0.4958, 0.4985, 0.444], ["Si", 0.4299, 0.8043, 0.4474], ["Si", 0.709, 0.9046, 0.4415], ["Si", 0.6256, 0.2155, 0.4485], ["Si", 0.9121, 0.3044, 0.4428], ["Si", 0.7804, 0.594, 0.4407], ["Si", 0.0699, 0.6912, 0.4476], ["C", 0.2536, 0.2416, 0.4125], ["C", 0.3496, 0.9454, 0.4112], ["C", 0.4511, 0.6518, 0.409], ["C", 0.5532, 0.3499, 0.4089], ["C", 0.6515, 0.0584, 0.4096], ["C", 0.7474, 0.7502, 0.406], ["C", 0.849, 0.4493, 0.4065], ["C", 0.9501, 0.1514, 0.4064], ["C", 0.0458, 0.8438, 0.4089], ["C", 0.148, 0.5523, 0.4105], ["Si", 0.1028, 0.1985, 0.3717], ["Si", 0.2, 0.8961, 0.3724], ["Si", 0.2989, 0.6028, 0.3725], ["Si", 0.4018, 0.296, 0.3732], ["Si", 0.4992, 0.0032, 0.3729], ["Si", 0.598, 0.7002, 0.3703], ["Si", 0.6994, 0.3989, 0.3705], ["Si", 0.7994, 0.1029, 0.3707], ["Si", 0.8985, 0.7975, 0.3702], ["Si", 0.9998, 0.501, 0.3711], ["C", 0.15, 0.05, 0.3345], ["C", 0.45, 0.15, 0.3345], ["C", 0.35, 0.45, 0.3345], ["C", 0.65, 0.55, 0.3345], ["C", 0.55, 0.85, 0.3345], ["C", 0.85, 0.95, 0.3345], ["C", 0.75, 0.25, 0.3345], ["C", 0.05, 0.35, 0.3345], ["C", 0.95, 0.65, 0.3345], ["C", 0.25, 0.75, 0.3345], ["Si", 0.0, 0.0, 0.2973], ["Si", 0.3, 0.1, 0.2973], ["Si", 0.2, 0.4, 0.2973], ["Si", 0.5, 0.5, 0.2973], ["Si", 0.4, 0.8, 0.2973], ["Si", 0.7, 0.9, 0.2973], ["Si", 0.6, 0.2, 0.2973], ["Si", 0.9, 0.3, 0.2973], ["Si", 0.8, 0.6, 0.2973], ["Si", 0.1, 0.7, 0.2973], ["C", 0.25, 0.25, 0.2601], ["C", 0.35, 0.95, 0.2601], ["C", 0.45, 0.65, 0.2601], ["C", 0.55, 0.35, 0.2601], ["C", 0.65, 0.05, 0.2601], ["C", 0.75, 0.75, 0.2601], ["C", 0.85, 0.45, 0.2601], ["C", 0.95, 0.15, 0.2601], ["C", 0.05, 0.85, 0.2601], ["C", 0.15, 0.55, 0.2601], ["Si", 0.1, 0.2, 0.223], ["Si", 0.2, 0.9, 0.223], ["Si", 0.3, 0.6, 0.223], ["Si", 0.4, 0.3, 0.223], ["Si", 0.5, 1.0, 0.223], ["Si", 0.6, 0.7, 0.223], ["Si", 0.7, 0.4, 0.223], ["Si", 0.8, 0.1, 0.223], ["Si", 0.9, 0.8, 0.223], ["Si", 1.0, 0.5, 0.223], ["C", 0.15, 0.05, 0.1858], ["C", 0.45, 0.15, 0.1858], ["C", 0.35, 0.45, 0.1858], ["C", 0.65, 0.55, 0.1858], ["C", 0.55, 0.85, 0.1858], ["C", 0.85, 0.95, 0.1858], ["C", 0.75, 0.25, 0.1858], ["C", 0.05, 0.35, 0.1858], ["C", 0.95, 0.65, 0.1858], ["C", 0.25, 0.75, 0.1858], ["Si", 0.0, 0.0, 0.1487], ["Si", 0.3, 0.1, 0.1487], ["Si", 0.2, 0.4, 0.1487], ["Si", 0.5, 0.5, 0.1487], ["Si", 0.4, 0.8, 0.1487], ["Si", 0.7, 0.9, 0.1487], ["Si", 0.6, 0.2, 0.1487], ["Si", 0.9, 0.3, 0.1487], ["Si", 0.8, 0.6, 0.1487], ["Si", 0.1, 0.7, 0.1487], ["C", 0.25, 0.25, 0.1115], ["C", 0.35, 0.95, 0.1115], ["C", 0.45, 0.65, 0.1115], ["C", 0.55, 0.35, 0.1115], ["C", 0.65, 0.05, 0.1115], ["C", 0.75, 0.75, 0.1115], ["C", 0.85, 0.45, 0.1115], ["C", 0.95, 0.15, 0.1115], ["C", 0.05, 0.85, 0.1115], ["C", 0.15, 0.55, 0.1115], ["Si", 0.1003, 0.2009, 0.0763], ["Si", 0.197, 0.899, 0.0733], ["Si", 0.2973, 0.6012, 0.0739], ["Si", 0.4004, 0.3005, 0.0752], ["Si", 0.5038, 0.0019, 0.0725], ["Si", 0.6019, 0.7033, 0.0738], ["Si", 0.697, 0.3994, 0.0752], ["Si", 0.797, 0.0989, 0.0733], ["Si", 0.9039, 0.799, 0.0736], ["Si", 0.0016, 0.4994, 0.0756], ["C", 0.151, 0.0554, 0.0396], ["C", 0.4497, 0.1543, 0.0368], ["C", 0.3498, 0.4495, 0.0389], ["C", 0.6477, 0.5491, 0.0393], ["C", 0.5591, 0.8547, 0.0331], ["C", 0.8562, 0.9499, 0.0358], ["C", 0.7415, 0.251, 0.0362], ["C", 0.0496, 0.349, 0.0399], ["C", 0.9531, 0.6444, 0.0373], ["C", 0.2434, 0.7485, 0.0337], ["Si", 0.0002, 0.0328, 0.0016], ["Si", 0.2992, 0.0968, 0.0022], ["Si", 0.2035, 0.3855, 0.0039], ["Si", 0.495, 0.5122, 0.0029], ["Si", 0.4, 0.8031, 0.0009], ["Si", 0.7283, 0.8771, 0.994], ["Si", 0.5843, 0.2252, 0.9976], ["Si", 0.8958, 0.3092, 0.0044], ["Si", 0.801, 0.5865, 0.004], ["Si", 0.099, 0.6663, 0.9948], ["O", 0.7468, 0.4656, 0.8491], ["O", 0.791, 0.9435, 0.9462], ["Ti", 0.952, 0.8681, 0.9202], ["O", 0.286, 0.8837, 0.657], ["Ti", 0.4545, 0.8997, 0.6361], ["Si", 0.9718, 0.32, 0.746], ["O", 0.9537, 0.4085, 0.7002], ["Ti", 0.6706, 0.1774, 0.6248], ["O", 0.0283, 0.7164, 0.9471], ["O", 0.8342, 0.7952, 0.7068], ["O", 0.2393, 0.1449, 0.7256], ["Ti", 0.0023, 0.5208, 0.6523], ["O", 0.0441, 0.9341, 0.7001], ["O", 0.5686, 0.9279, 0.8709], ["O", 0.1136, 0.3719, 0.7702], ["O", 0.0548, 0.3529, 0.47], ["O", 0.0724, 0.9598, 0.9597], ["O", 0.07, 0.9827, 0.8775], ["O", 0.0652, 0.6609, 0.6005], ["O", 0.5278, 0.2143, 0.4925], ["Ti", 0.857, 0.9996, 0.7169], ["O", 0.5408, 0.3753, 0.9738], ["O", 0.8487, 0.4474, 0.9758], ["O", 0.7971, 0.3104, 0.6136], ["O", 0.3493, 0.4515, 0.4703], ["O", 0.9357, 0.9006, 0.6245], ["O", 0.1579, 0.8954, 0.5749], ["O", 0.187, 0.1206, 0.808], ["O", 0.8746, 0.8132, 0.8657], ["Si", 0.5442, 0.9316, 0.7483], ["O", 0.9408, 0.6254, 0.7759], ["O", 0.8204, 0.5818, 0.6368], ["Si", 0.2396, 0.3386, 0.6049], ["O", 0.9576, 0.9169, 0.7789], ["O", 0.9171, 0.6386, 0.4693], ["O", 0.5822, 0.4552, 0.7825], ["O", 0.8503, 0.3515, 0.7835], ["O", 0.6058, 0.2531, 0.8661], ["Ti", 0.1367, 0.0096, 0.7536], ["O", 0.3006, 0.2478, 0.6461], ["O", 0.5912, 0.298, 0.6834], ["O", 0.1196, 0.7164, 0.5004], ["O", 0.9049, 0.497, 0.5461], ["O", 0.5366, 0.2555, 0.5879], ["O", 0.9667, 0.1533, 0.7407], ["O", 0.6026, 0.5321, 0.5682], ["O", 0.265, 0.259, 0.5569], ["O", 0.6417, 0.5477, 0.4696], ["O", 0.9439, 0.1751, 0.9763], ["O", 0.3525, 0.9515, 0.9759], ["Ti", 0.3143, 0.8789, 0.5425], ["O", 0.189, 0.8307, 0.7607], ["O", 0.6998, 0.7279, 0.8111], ["Ti", 0.2695, 0.2802, 0.7772], ["O", 0.4281, 0.9985, 0.5769], ["O", 0.1186, 0.0414, 0.4707], ["Ti", 0.1507, 0.1342, 0.8705], ["O", 0.4645, 0.8416, 0.7872], ["Ti", 0.5512, 0.447, 0.7149], ["Ti", 0.9848, 0.666, 0.5419], ["O", 0.7496, 0.7176, 0.9749], ["Ti", 0.107, 0.8296, 0.6322], ["O", 0.161, 0.5197, 0.9744], ["Ti", 0.8157, 0.9165, 0.8199], ["Ti", 0.8292, 0.2795, 0.8459], ["O", 0.6399, 0.7942, 0.6236], ["O", 0.2488, 0.2427, 0.9758], ["Ti", 0.0285, 0.7523, 0.7395], ["O", 0.5497, 0.8353, 0.7019], ["O", 0.3247, 0.482, 0.601], ["Ti", 0.6929, 0.7057, 0.6821], ["O", 0.5208, 0.5751, 0.6666], ["O", 0.0846, 0.6654, 0.6847], ["O", 0.4478, 0.6552, 0.9754], ["O", 0.4746, 0.0788, 0.7425], ["O", 0.7094, 0.5657, 0.7255], ["O", 0.776, 0.2587, 0.4714], ["O", 0.3432, 0.0426, 0.5007], ["Ti", 0.5309, 0.4255, 0.8412], ["O", 0.385, 0.3606, 0.7306], ["Ti", 0.468, 0.5901, 0.6048], ["Ti", 0.5363, 0.7686, 0.8387], ["O", 0.8378, 0.7778, 0.5452], ["Ti", 0.7826, 0.8845, 0.592], ["Ti", 0.7733, 0.5522, 0.7919], ["O", 0.9988, 0.2661, 0.8687], ["Ti", 0.7696, 0.4708, 0.5862], ["O", 0.3541, 0.7645, 0.4939], ["O", 0.5878, 0.1244, 0.9532], ["O", 0.3407, 0.124, 0.8906], ["O", 0.3963, 0.7543, 0.5875], ["O", 0.7187, 0.0515, 0.5803], ["O", 0.4845, 0.6004, 0.8606], ["Ti", 0.4098, 0.1899, 0.6928], ["O", 0.7708, 0.0774, 0.6731], ["O", 0.0857, 0.3881, 0.6183], ["O", 0.3643, 0.3478, 0.8254], ["O", 0.5107, 0.0695, 0.6539], ["Ti", 0.4311, 0.1736, 0.5455], ["O", 0.705, 0.9642, 0.762], ["Ti", 0.5224, 0.1024, 0.8944], ["O", 0.8485, 0.9508, 0.4693], ["O", 0.8071, 0.0947, 0.8376], ["O", 0.576, 0.8588, 0.4705]]}, "definitions": "The barrier for holes is the channel's valence edge less the insulator's, and that for electrons is the insulator's conduction edge less the channel's. By our own rule, the glass's valence edge passes over one filled level for every 20 anions, which in oxides usually puts it 0.2 to 0.7 eV under the highest, and with nitrogen can put it further. Its conduction edge passes over up to as many empty levels that are spread over fewer than ten atoms.", "run_times": ["r²SCAN and HSE06 on the channel's crystal in our DFT code (8 atoms): 9 s on 16 vCPUs (AMD EPYC).", "melt, quench and vibrations of the glass with PET-MAD, 6 runs (108 atoms): 3,238 to 3,544 s each on 4 vCPUs (AMD EPYC).", "r²SCAN relaxation of the glass in our DFT code, 6 runs (108 atoms): 211 to 749 s each on 16 vCPUs (AMD EPYC, Intel Xeon).", "levels of the glass in our DFT code, once with HSE06 and twice with dielectric-dependent PBE0, 6 runs (108 atoms): 334 to 877 s each on 16 vCPUs (AMD EPYC, Intel Xeon).", "melt and quench of the insulator on the channel with PET-MAD, 10 runs (234 atoms): 900 to 1,662 s each on 16 vCPUs (AMD EPYC, Intel Xeon).", "r²SCAN relaxation of the stack in our DFT code, 10 runs (234 atoms): 97 to 421 s each on 16 vCPUs (AMD EPYC, Intel Xeon)."]}